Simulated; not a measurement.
{"capacitor": "A film of tetragonal (P4mm) BaTiO₃ (001), 17 cation planes thick, ending in TiO₂, at the polar bulk's lattice, between Pt(001) electrodes, with Nb in place of all the outermost cations at the top face", "model": "It's a periodic stack at 0 K, which starts as one domain with abrupt, coherent interfaces, though the search may move their outermost anions. One slab of the electrode joins the film's top to the next image's bottom, which shorts the capacitor. The cell's area is 15.7 Å², each plane has 1 of the film's cations, and the electrodes are strained onto it. All but three planes at each face of the film move sideways as one, so in its middle the octahedra can't tilt, nor the film polarise in its plane. Each electrode is centred on the fourfold axis of a simple perovskite's cell, and the stack is held to whatever symmetry it has.", "method": "Plane-wave PAW DFT in VASP 6.6.1 at 520 eV, with 9 irreducible k-points, Gaussian smearing of 0.15 eV and no spin. For each face the learned potential PET-MAD proposed structures, from the registries that keep a simple perovskite's fourfold axis, at one orientation of the electrode. Where it found several low ones, they were ranked by three DFT steps each, in a film of 9 cation planes whose middle was held as in the bulk. The whole stack's atoms and its third cell vector were then relaxed in r²SCAN+rVV10, with PET-MAD proposing the steps. Every other method is a single point on that structure. A barrier is the distance from the Fermi level to the film's band edge, extrapolated to its outermost cations along the straight line of the electrostatic potential at its middle's atoms, whose slope is the field. In a polar (001) fluorite that line is fitted with a tail from each face, which falls to 31% a plane, so its field is the one that the middle would have without the faces' distortions. r²SCAN+rVV10's edges are those of a crystal that repeats the film's middle, on a Γ-centred mesh and without spin–orbit coupling. Each other method's edges are those, moved by its difference from r²SCAN+rVV10 in the bulk. r²SCAN+rVV10, PBEsol, LDA and RPBE, whose gaps are too small, are each self-consistent in the whole stack, as is TASK, whose gap is wider. The values with HSE06's edges keep r²SCAN+rVV10's potential and Fermi level in the stack. The polarisation is the Berry phase of the crystal that repeats the middle, and the displacement field adds the electrons' response to the film's field, by PBEsol's optical permittivity. A layer's offset is null where it lacks a fifth or more of the bulk's anions. A contact is a pair within 1.2 times the sum of its covalent radii, and isn't a bond where anions lie between two metals.", "known_errors": "These ideal interfaces miss our marks against measured ones, which are rough, oxidised and full of defects. Our 52 barriers with HSE06's edges are a mean of 0.6 eV (28%) off, counting three that we couldn't calculate as wholly wrong, and their changes between electrodes 0.47 eV (94%), with 71% of signs right. In GaN the Fermi level always came out too near the valence band, by up to 1.2 eV. In our own tests, HSE06 in the whole stack differed from its edges alone by a mean of 0.15 eV, and by up to 0.7 (25%). An electrode twice as thick moved two stacks' barriers by up to 0.07 eV (3%), and Quantum ESPRESSO matched VASP's PBEsol barriers to a mean of 0.01 eV (under 1%). The barriers' changes on switching also miss our mark. Eight are a mean of 0.7 eV (130%) from measured ones, which is worse than guessing no change. SrRuO₃'s screening length on BaTiO₃ is 2.1 and 3.4 times two measured ones. An electrode twice as thick moved two stacks' changes by 0.05 eV (14 and 10%). These energies have no measured values to be checked against. Faces of nearly the same energy can have very different barriers, and the search can miss a lower one. Between HfO₂, Hf₀.₅Zr₀.₅O₂ and ZrO₂ on one electrode, beyond the usual shift between those films, 30% of the barriers differed by over 0.25 eV (14% of their mean), and the worst by 2.5 eV, which can reverse the change on switching. So such a difference may come from the face that was found, and not from the film or electrode.", "numerical_checks": {"polarised_upwards": "The relaxation took 5 DFT points, and left a largest force of 0.033 eV/Å. A single point with spin ended with no moment over 0.05 µB. A finer k-mesh moves PBEsol's barriers by up to 0.019 eV (1.0% of its gap), and the voltage across the film from 0.209 to 0.238 V (by 14%).", "polarised_downwards": "The relaxation took 8 DFT points, and left a largest force of 0.017 eV/Å. A single point with spin ended with no moment over 0.05 µB. A finer k-mesh moves PBEsol's barriers by up to 0.019 eV (1.0% of its gap), and the voltage across the film from 0.188 to 0.216 V (by 15%)."}, "doubts": ["Some of these results are doubtful; see the notes after them."], "the_film's_bulk": {"lattice": "stress-free", "atoms_in_its_cell": 5, "that_cell's_r²SCAN+rVV10_edges_A": [3.965, 3.965, 4.061], "angles_deg": [90.0, 90.0, 90.0], "gaps_eV": {"r²SCAN+rVV10": 2.23, "PBEsol": 1.83, "LDA": 1.78, "RPBE": 1.91, "TASK": 2.62, "HSE06": 3.33}, "the_polar_phase's_r²SCAN+rVV10_polarisation_across_the_film_uC_per_cm2": 34.4, "its_PBEsol_optical_permittivity": 5.65}, "the_electrodes": {"crystal": "fcc Pt", "face": "Pt(001)", "r²SCAN+rVV10_bulk_a_b_c_A": [3.935, 3.935, 3.935], "principal_strains_to_fit_the_film_percent": [0.8, 0.8], "atomic_planes": 5, "atoms_in_its_first_plane": {"Pt": 2}}, "what_the_change_does": {"about": "These are against the same capacitor with no change. The changed face was searched afresh, so they include any change in its reconstruction or registry, which can outweigh a small change's own effect.", "without_the_change": "It stays polar, with 76% of the bulk's polarisation across its middle.", "polarised_upwards": {"outcome": "It stays polar, with 106% of the bulk's polarisation across its middle.", "shift_of_the_top's_electron_barrier_eV": {"the_methods_agree_in_sign": "yes"}}, "polarised_downwards": {"outcome": "Its polarisation reversed.", "shift_of_the_top's_electron_barrier_eV": {"r²SCAN+rVV10": 0.39, "PBEsol": 0.27, "LDA": 0.22, "RPBE": 0.3, "TASK": 0.44, "the_methods_agree_in_sign": "yes"}}}, "polarised_upwards": {"outcome": "It stays polar, with 106% of the bulk's polarisation across its middle.", "between_the_outermost_cation_planes_A": 32.8, "barriers_at_the_bottom_and_top_eV": {"HSE06's edges on r²SCAN+rVV10's line-up": {"for_electrons": [0.81, 1.1], "for_holes": [2.53, 2.24]}, "r²SCAN+rVV10": {"for_electrons": [0.41, 0.71], "for_holes": [1.82, 1.52]}, "PBEsol": {"for_electrons": [0.29, 0.5], "for_holes": [1.54, 1.33]}, "LDA": {"for_electrons": [0.27, 0.43], "for_holes": [1.51, 1.35]}, "RPBE": {"for_electrons": [0.33, 0.56], "for_holes": [1.58, 1.36]}, "TASK": {"for_electrons": [0.57, 0.88], "for_holes": [2.06, 1.74]}, "PBEsol_on_a_finer_k-mesh": {"for_electrons": [0.28, 0.52], "for_holes": [1.55, 1.31]}}, "upward_field_in_the_film_MV_per_cm": {"r²SCAN+rVV10": 0.9, "PBEsol": 0.6, "LDA": 0.5, "RPBE": 0.7, "TASK": 1.0}, "r²SCAN+rVV10_in_the_middle": {"upward_polarisation_of_its_structure_at_no_field_uC_per_cm2": 36.5, "upward_displacement_field_uC_per_cm2": 37.0, "strain_across_the_film_percent": 0.2}, "r²SCAN+rVV10_cation_planes_from_the_bottom": {"height_A": [0.0, 1.99, 4.08, 6.05, 8.16, 10.12, 12.23, 14.19, 16.3, 18.26, 20.37, 22.33, 24.44, 26.4, 28.51, 30.47, 32.8], "cations'_offset_above_their_layer's_anions_A": [0.06, 0.15, 0.15, 0.14, 0.15, 0.14, 0.15, 0.14, 0.15, 0.14, 0.15, 0.14, 0.15, 0.14, 0.15, 0.14, 0.37], "that_offset_in_the_bulk_A": [0.14, 0.13, 0.14, 0.13, 0.14, 0.13, 0.14, 0.13, 0.14, 0.13, 0.14, 0.13, 0.14, 0.13, 0.14, 0.13, 0.14], "states_at_the_Fermi_level_per_eV_and_cation": [0.1, 0.0071, 0.0056, 0.00015, 0.00023, 3.5e-06, 1.2e-05, 1.5e-07, 1.9e-06, 3.5e-08, 2.2e-05, 5.1e-07, 0.00032, 1.7e-05, 0.0048, 0.001, 0.091], "cations'_mean_Bader_charge_e": [2.18, 1.57, 2.28, 1.56, 2.28, 1.56, 2.28, 1.56, 2.28, 1.56, 2.28, 1.56, 2.28, 1.56, 2.28, 1.58, 2.57]}, "r²SCAN+rVV10_interfaces": {"bottom": {"outermost_cations_to_the_electrode's_first_plane_A": 2.17, "that_plane's_buckling_A": 0.02, "outermost_non-metals'_heights_beyond_those_cations_A": {"O": [0.06, 0.06]}, "contacts_from_the_film_to_the_electrode": [{"pair": "O–Pt", "per_nm2": 12.7, "shortest_and_mean_A": [2.1, 2.11]}, {"pair": "Ti–Pt", "per_nm2": 25.4, "shortest_and_mean_A": [2.93, 2.94]}], "Bader_charge_of_the_electrode's_nearer_half_e_per_nm2": 0.48, "outermost_non-metals'_mean_Bader_charges_e": {"O": -1.14}, "search": "Of 4 structures relaxed on PET-MAD, no other was distinct and low enough to try in DFT."}, "top": {"outermost_cations_to_the_electrode's_first_plane_A": 2.49, "that_plane's_buckling_A": 0.15, "outermost_non-metals'_heights_beyond_those_cations_A": {"O": [-0.38, -0.37]}, "contacts_from_the_film_to_the_electrode": [{"pair": "Nb–Pt", "per_nm2": 6.4, "shortest_and_mean_A": [2.41, 2.41]}], "Bader_charge_of_the_electrode's_nearer_half_e_per_nm2": -2.65, "outermost_non-metals'_mean_Bader_charges_e": {"O": -1.23}, "search": "PET-MAD relaxed 4 structures, and DFT tried 2. In J/m² over the chosen one, as the mean of both polarities, they had 0.04, 0.00 in r²SCAN+rVV10, roughly, and -0.10, 0.00 on PET-MAD."}}, "r²SCAN+rVV10_structure": {"formula": "Ti8O26Ba8Nb1Pt10", "cell_A": [[3.965, 0.0, 0.0], [0.0, 3.965, 0.0], [0.0, -1.983, 45.305]], "atoms_x_y_z_A": "Pt 1.98 1.98 -4.17; Pt 0.00 3.97 -4.17; Pt 1.98 3.97 -2.18; Pt 0.00 1.98 -2.16; O 1.98 3.97 -0.06; O 0.00 1.98 -0.06; Ti 1.98 1.98 0.00; O 1.98 1.98 1.85; Ba 0.00 3.97 1.99; O 1.98 0.00 3.93; O 0.00 1.98 3.93; Ti 1.98 1.98 4.08; O 1.98 1.98 5.91; Ba 0.00 0.00 6.05; O 1.98 3.97 8.00; O 0.00 1.98 8.00; Ti 1.98 1.98 8.16; O 1.98 1.98 9.98; Ba 0.00 0.00 10.12; O 1.98 3.97 12.07; O 0.00 1.98 12.07; Ti 1.98 1.98 12.23; O 1.98 1.98 14.05; Ba 0.00 3.97 14.19; O 1.98 3.97 16.14; O 0.00 1.98 16.15; Ti 1.98 1.98 16.30; O 1.98 1.98 18.12; Ba 0.00 3.97 18.26; O 1.98 3.97 20.22; O 0.00 1.98 20.22; Ti 1.98 1.98 20.37; O 1.98 1.98 22.20; Ba 0.00 3.97 22.33; O 1.98 3.97 24.29; O 0.00 1.98 24.29; Ti 1.98 1.98 24.44; O 1.98 1.98 26.26; Ba 0.00 3.97 26.40; O 1.98 3.97 28.36; O 3.97 1.98 28.36; Ti 1.98 1.98 28.51; O 1.98 1.98 30.33; Ba 3.97 3.97 30.47; O 1.98 3.97 32.43; O 3.97 1.98 32.43; Nb 1.98 1.98 32.80; Pt 1.98 1.98 35.21; Pt 3.97 3.97 35.36; Pt 1.98 3.97 37.24; Pt 3.97 1.98 37.26; Pt 3.97 3.97 39.17; Pt 1.98 1.98 39.22"}}, "polarised_downwards": {"outcome": "Its polarisation reversed.", "between_the_outermost_cation_planes_A": 32.78, "barriers_at_the_bottom_and_top_eV": {"HSE06's edges on r²SCAN+rVV10's line-up": {"for_electrons": [0.82, 1.09], "for_holes": [2.52, 2.25]}, "r²SCAN+rVV10": {"for_electrons": [0.43, 0.7], "for_holes": [1.8, 1.53]}, "PBEsol": {"for_electrons": [0.31, 0.49], "for_holes": [1.53, 1.34]}, "LDA": {"for_electrons": [0.28, 0.43], "for_holes": [1.5, 1.36]}, "RPBE": {"for_electrons": [0.34, 0.55], "for_holes": [1.57, 1.37]}, "TASK": {"for_electrons": [0.58, 0.87], "for_holes": [2.05, 1.75]}, "PBEsol_on_a_finer_k-mesh": {"for_electrons": [0.3, 0.51], "for_holes": [1.53, 1.32]}}, "upward_field_in_the_film_MV_per_cm": {"r²SCAN+rVV10": 0.8, "PBEsol": 0.6, "LDA": 0.4, "RPBE": 0.6, "TASK": 0.9}, "r²SCAN+rVV10_in_the_middle": {"upward_polarisation_of_its_structure_at_no_field_uC_per_cm2": 36.3, "upward_displacement_field_uC_per_cm2": 36.8, "strain_across_the_film_percent": 0.2}, "r²SCAN+rVV10_cation_planes_from_the_bottom": {"height_A": [0.0, 1.99, 4.08, 6.05, 8.15, 10.11, 12.22, 14.18, 16.28, 18.25, 20.35, 22.32, 24.42, 26.39, 28.49, 30.46, 32.78], "cations'_offset_above_their_layer's_anions_A": [0.06, 0.14, 0.15, 0.14, 0.15, 0.14, 0.15, 0.14, 0.15, 0.14, 0.15, 0.14, 0.15, 0.14, 0.15, 0.14, 0.37], "that_offset_in_the_bulk_A": [-0.14, -0.13, -0.14, -0.13, -0.14, -0.13, -0.14, -0.13, -0.14, -0.13, -0.14, -0.13, -0.14, -0.13, -0.14, -0.13, -0.14], "states_at_the_Fermi_level_per_eV_and_cation": [0.1, 0.0071, 0.0057, 0.00015, 0.00023, 3.5e-06, 1.3e-05, 1.6e-07, 1.9e-06, 3.6e-08, 2.2e-05, 5.2e-07, 0.00032, 1.8e-05, 0.0049, 0.001, 0.09], "cations'_mean_Bader_charge_e": [2.18, 1.57, 2.28, 1.56, 2.28, 1.56, 2.28, 1.56, 2.28, 1.56, 2.28, 1.56, 2.28, 1.56, 2.28, 1.58, 2.57]}, "r²SCAN+rVV10_interfaces": {"bottom": {"outermost_cations_to_the_electrode's_first_plane_A": 2.17, "that_plane's_buckling_A": 0.02, "outermost_non-metals'_heights_beyond_those_cations_A": {"O": [0.06, 0.06]}, "contacts_from_the_film_to_the_electrode": [{"pair": "O–Pt", "per_nm2": 12.7, "shortest_and_mean_A": [2.09, 2.11]}, {"pair": "Ti–Pt", "per_nm2": 25.4, "shortest_and_mean_A": [2.93, 2.94]}], "Bader_charge_of_the_electrode's_nearer_half_e_per_nm2": 0.47, "outermost_non-metals'_mean_Bader_charges_e": {"O": -1.14}, "search": "Of 4 structures relaxed on PET-MAD, no other was distinct and low enough to try in DFT."}, "top": {"outermost_cations_to_the_electrode's_first_plane_A": 2.49, "that_plane's_buckling_A": 0.16, "outermost_non-metals'_heights_beyond_those_cations_A": {"O": [-0.37, -0.37]}, "contacts_from_the_film_to_the_electrode": [{"pair": "Nb–Pt", "per_nm2": 6.4, "shortest_and_mean_A": [2.41, 2.41]}], "Bader_charge_of_the_electrode's_nearer_half_e_per_nm2": -2.64, "outermost_non-metals'_mean_Bader_charges_e": {"O": -1.23}, "search": "PET-MAD relaxed 4 structures, and DFT tried 2. In J/m² over the chosen one, as the mean of both polarities, they had 0.04, 0.00 in r²SCAN+rVV10, roughly, and -0.10, 0.00 on PET-MAD."}}, "r²SCAN+rVV10_structure": {"formula": "Nb1O26Ba8Ti8Pt10", "cell_A": [[3.965, 0.0, 0.0], [0.0, 3.965, 0.0], [0.0, -1.983, 45.294]], "atoms_x_y_z_A": "Pt 0.00 1.98 -6.13; Pt 1.98 0.00 -6.08; Pt 0.00 0.00 -4.17; Pt 1.98 1.98 -4.16; Pt 1.98 0.00 -2.18; Pt 0.00 1.98 -2.16; O 1.98 0.00 -0.06; O 0.00 1.98 -0.06; Ti 1.98 1.98 0.00; O 1.98 1.98 1.85; Ba 0.00 0.00 1.99; O 1.98 0.00 3.93; O 0.00 1.98 3.93; Ti 1.98 1.98 4.08; O 1.98 1.98 5.91; Ba 0.00 0.00 6.05; O 1.98 0.00 8.00; O 0.00 1.98 8.00; Ti 1.98 1.98 8.15; O 1.98 1.98 9.98; Ba 0.00 0.00 10.11; O 1.98 0.00 12.06; O 0.00 1.98 12.07; Ti 1.98 1.98 12.22; O 1.98 1.98 14.04; Ba 0.00 0.00 14.18; O 1.98 0.00 16.13; O 0.00 1.98 16.13; Ti 1.98 1.98 16.28; O 1.98 1.98 18.11; Ba 0.00 0.00 18.25; O 1.98 0.00 20.20; O 0.00 1.98 20.20; Ti 1.98 1.98 20.35; O 1.98 1.98 22.18; Ba 0.00 0.00 22.32; O 1.98 0.00 24.27; O 0.00 1.98 24.27; Ti 1.98 1.98 24.42; O 1.98 1.98 26.25; Ba 0.00 0.00 26.39; O 1.98 0.00 28.35; O 0.00 1.98 28.35; Ti 1.98 1.98 28.49; O 1.98 1.98 30.32; Ba 0.00 0.00 30.46; O 1.98 0.00 32.41; O 0.00 1.98 32.41; Nb 1.98 1.98 32.78; Pt 1.98 1.98 35.19; Pt 0.00 0.00 35.35; Pt 1.98 0.00 37.23; Pt 0.00 1.98 37.24"}}, "notes_on_the_results": {"doubts": ["With the film polarised upwards, in PBEsol and LDA a band edge at a face is within 0.3 eV of the Fermi level or past it, which may pin those methods there.", "With the film polarised downwards, it didn't keep its starting state throughout. Its polarisation reversed.", "With the film polarised downwards, in LDA a band edge at a face is within 0.3 eV of the Fermi level or past it, which may pin that method there.", "In the capacitor that it's compared with, in r²SCAN+rVV10 a band edge at a face is past the Fermi level, so carriers have spilled into the film and fill its middle. "]}, "run_times": ["r²SCAN+rVV10 relaxation of the film's bulk crystal in VASP (5 atoms): 494 s on 32 vCPUs (AMD EPYC).", "r²SCAN+rVV10, PBEsol, LDA, RPBE, TASK band edges of the film's bulk crystal in VASP (5 atoms): 51 s on 32 vCPUs (AMD EPYC).", "HSE06 band edges of the film's bulk crystal in VASP (5 atoms): 881 s on 32 vCPUs (AMD EPYC).", "r²SCAN+rVV10 Berry phases and PBEsol optical permittivity of the film's bulk crystal in VASP (5 atoms): 1,003 s on 32 vCPUs (AMD EPYC).", "r²SCAN+rVV10 relaxation of an electrode's bulk crystal in VASP (4 atoms): 309 s on 16 vCPUs (AMD EPYC).", "search for an interface's structure with the learned potential PET-MAD, 4 runs (28 atoms): 26 to 35 s each on 8 vCPUs (AMD EPYC, Intel Xeon).", "first relaxation of a capacitor with the learned potential PET-MAD, 5 runs (33 to 53 atoms): 11 to 18 s each on 8 vCPUs (AMD EPYC, Intel Xeon).", "r²SCAN+rVV10 relaxation of a capacitor in VASP, with steps from PET-MAD, 5 runs (33 to 53 atoms): 471 to 3,075 s each on 32 vCPUs (AMD EPYC, Intel Xeon).", "r²SCAN+rVV10 single point of a capacitor in VASP, with Bader charges by critic2, 3 runs (53 atoms): 375 to 493 s each on 32 vCPUs (AMD EPYC, Intel Xeon).", "PBEsol, LDA, RPBE single points of a capacitor in VASP, 3 runs (53 atoms): 382 to 556 s each on 32 vCPUs (AMD EPYC, Intel Xeon).", "PBEsol single point of a capacitor in VASP, 3 runs (53 atoms): 248 to 373 s each on 32 vCPUs (AMD EPYC).", "r²SCAN+rVV10 single point of a capacitor with spin in VASP, 3 runs (53 atoms): 943 to 1,073 s each on 32 vCPUs (AMD EPYC, Intel Xeon).", "TASK single point of a capacitor in VASP, 3 runs (53 atoms): 357 to 446 s each on 32 vCPUs (AMD EPYC, Intel Xeon).", "r²SCAN+rVV10 band edges and Berry phase of a crystal that repeats the film's middle in VASP, 3 runs (5 atoms): 80 to 90 s each on 32 vCPUs (AMD EPYC, Intel Xeon)."]}